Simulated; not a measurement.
{"formula": "InAl4Te7", "space_group": "Pmn2_1", "property": "refractive index and optical absorption", "method": {"name": "r²SCAN+rVV10 by independent particles, moved to HSE06's gap, without excitons, local fields, phonons or spin–orbit coupling", "program": "dft", "known_error": "We have no test on magnets, and in our tests on 54 other crystals with direct gaps over 1.2 eV, it missed the refractive index measured below the gap by 3% on average."}, "notes": ["In a magnet one shift for all transitions is crude, and those within an ion's own shell, which colour many such crystals, are missing. If p, d or f levels of Te form a band edge, spin–orbit coupling mixes them, which can brighten a weak or forbidden transition, though not one that parity forbids.", "Spin–orbit coupling, which is left out, may change the gap and this spectrum.", "The onsets share the error of HSE06's gap. We have no test on such magnets, and in our tests on 44 magnetic insulators of 3d metals HSE06 missed the measured gap by 0.7 eV on average.", "The remaining notes are on the crystal's structure and ground state.", "The ground state's band edges weren't searched for again with spin–orbit coupling, so its gap with that may be too wide. The ground state's two gaps alone don't show whether spin–orbit coupling has inverted the bands.", "r²SCAN+rVV10 can choose the wrong magnetic order, or give one to a crystal that really has none."], "caution": "Some of these results are doubtful; see the notes after them.", "structure": {"cell": {"a": 17.012, "b": 7.005, "c": 6.856}, "sites": [["In", "2a", 0, 0.0705, 0], ["Al", "4b", 0.1223, 0.6456, 0.1707], ["Al", "4b", 0.2486, 0.8411, 0.6809], ["Te", "2a", 0, 0.8104, 0.3351], ["Te", "4b", 0.1129, 0.7152, 0.7991], ["Te", "4b", 0.1159, 0.2927, 0.2911], ["Te", "4b", 0.2438, 0.2039, 0.7931]], "relaxed_in": "r²SCAN+rVV10", "starting_structure": "a calculated one from the Alexandria database"}, "values": {"refractive_index_at_long_wavelengths": 3.07, "electronic_permittivity": 9.43, "refractive_index_at_589_nm": 2.65, "refractive_index_at_589_nm_by_polarisation": {"along a": 2.54, "along b": 2.6, "along c": 2.81}, "birefringence_at_long_wavelengths": 0.035, "birefringence_at_589_nm": 0.27, "abbe_number": null, "onset_of_direct_absorption_at_1_per_μm_eV": 0.61, "onset_above_band_gap_eV": 0.08, "onset_of_direct_absorption_at_10_per_μm_eV": 1.34, "direct_absorption_at_589_nm_per_μm": 5.4, "efficiency_of_an_ideal_solar_cell_0.5_μm_thick_by_direct_absorption_percent": 13.5}, "ground_state": {"method": "r²SCAN+rVV10", "program": "dft", "energy_above_hull_meV_per_atom": 72, "magnetic_order": "antiferromagnetic"}, "notes_on_the_results": {"notes": ["Every transition is moved up by 0.24 eV, which makes the least direct gap 0.61 eV, as in HSE06. The band gap in HSE06 is 0.53 eV, and without phonons nothing is absorbed between the two.", "The transition across r²SCAN+rVV10's least direct gap is weak: its Kane energy 2|p|²/m is 0.05 eV, as a mean over polarisations (0.00 along a, 0.16 along b and 0.00 along c). The first transition at that point whose mean Kane energy is 1 eV or more lies 2.67 eV higher.", "The polarisations' onsets lie close together: their spread, from where one reaches 1 per μm to where all do, is 0.03 eV.", "Up to 8 eV, the mean ε₂, smoothed by 0.1 eV, has peaks of 3.6 at 0.7 eV, 3.9 at 1.4 eV and 14 at 5.1 eV.", "Light of 589 nm lies above the direct gap, so the index there is the real part of a complex one, which we haven't tested and which can change fast with the wavelength. The mean index rises by 0.3435 from 656 to 486 nm, for an Abbe number of 4.8, which doesn't count, since the crystal absorbs at or near those wavelengths.", "Sunlight (AM1.5G) offers 65.6 mA/cm² above the band gap of 0.53 eV, of which a film 500 nm thick on a mirror, with no reflection at its front, absorbs 54.6 by direct transitions. With only the radiative loss of a perfect absorber with that gap, a film's efficiency would be 13.5%.", "The order of its spins splits polarisations that the given structure makes alike, so the spread of the onsets is unsure, and the birefringence may owe something to that order.", "The remaining notes are on the crystal's structure and ground state.", "In r²SCAN+rVV10, a gap as narrow as this crystal's is often half the real one, or less."]}, "run_times": {"this_property": ["HSE06 single point with band energies, 2 runs (48 atoms, 4 k-points, spin-polarised): 3.5 min (bands at 3 k-points) and 12 min (bands at 7 k-points) on 32 vCPUs (Intel Xeon).", "r²SCAN+rVV10 single point with independent-particle optics (48 atoms, 32 k-points, 552 bands, k·p interpolation between the k-points, spin-polarised): 8.6 min on 16 vCPUs (Intel Xeon).", "r²SCAN+rVV10 single point with independent-particle optics (48 atoms, 32 k-points, 1 k-point for the optics, 63 empty bands, spin-polarised): 4.3 min on 16 vCPUs (Intel Xeon).", "Together these used 12 vCPU-hours."]}}